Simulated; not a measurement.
{"formula": "Sc6AgIn5", "space_group": "Cmmm", "property": "orbital make-up of the electronic states", "method": {"name": "r²SCAN, with Löwdin's projections of the states", "program": "our DFT code", "known_error": "In our tests on 61 crystals, our DFT code and VASP agreed within 0.05 eV on a centre and 1 point on a share nine times in ten, but another choice of orbitals often changes a share by 10 to 60% of itself, and typically moves a centre by 0.1 eV, or by 0.3 for an early metal's d and 0.7 for a metal's p."}, "notes": ["Our DFT code projects the states on free atoms' orbitals, made orthogonal by Löwdin's method, and our own script averages over energy, so counts and shares are approximate.", "A shell's centre is the mean energy of the middle 80% of its filled states, over all its element's atoms, and its marks are the means around their 10% and 90% points. Its count includes its share of the bonds, so a formally empty shell has one too.", "Energies are from the Fermi level, and states are counted down to −12 eV, or −17 for Sc 3d, In 5s and In 5p. A shell may have gaps between its marks, so its centre is a mean and needn't be a level. Weight in a distant band can pull a mark far out, and the centre too.", "Densities of states are of both spins, and are converged to about 5%, except beside narrow peaks and in dips. Those at the Fermi level are averaged over about 0.1 eV, so beside a steep edge they take in its tail.", "The rest of the states lies in shells that aren't named, such as most elements' outer s, or in no orbital, as between the atoms. Most metals' empty p shells aren't projected on, so their neighbours' counts and shares take in part of that weight.", "The d shell of Sc is wide enough to take in part of the neighbours' states, so its weight in the filled states and at the Fermi level can be too high.", "These states are calculated without spin–orbit coupling, which would split In 5p.", "The remaining notes are on the crystal's structure and ground state.", "r²SCAN can give a metal moments that are too large, or that the real one lacks, and can choose the wrong order."], "values": {"filled_shells": {"Sc 3d": {"electrons_per_atom": 1.9, "centre_eV": -1.42, "lower_mark_eV": -4.7, "upper_mark_eV": -0.2}, "Ag 4d": {"electrons_per_atom": 9.7, "centre_eV": -5.02, "lower_mark_eV": -5.3, "upper_mark_eV": -4.4}, "In 5s": {"electrons_per_atom": 1.2, "centre_eV": -5.9, "lower_mark_eV": -7.9, "upper_mark_eV": -2.7}, "In 5p": {"electrons_per_atom": 2.5, "centre_eV": -2.43, "lower_mark_eV": -5.9, "upper_mark_eV": -0.7}}, "states_at_the_fermi_level_per_eV_per_atom": 0.54, "mean_states_per_eV_per_atom_in_ranges_from_the_fermi_level": {"−1.5 to 0 eV": 0.65, "−0.3 to 0 eV": 0.69, "0 to 0.3 eV": 0.57, "0 to 1.5 eV": 0.76}, "shares_at_the_fermi_level_percent": {"Sc 3d": 73, "In 5p": 17, "Ag 4d": 1, "In 5s": 1, "the rest": 8}, "states_at_the_fermi_level_per_eV_per_atom_of_its_element": {"Sc 3d": 0.79, "Ag 4d": 0.071, "In 5s": 0.009, "In 5p": 0.22}}, "structure": {"cell": {"a": 4.559, "b": 13.703, "c": 8.407}, "sites": [["Sc", "4k", 0, 0, 0.246], ["Sc", "8n", 0, 0.3339, 0.2474], ["Ag", "2b", 0.5, 0, 0], ["In", "2c", 0.5, 0, 0.5], ["In", "4i", 0, 0.1634, 0], ["In", "4j", 0, 0.1669, 0.5]], "relaxed_in": "r²SCAN", "starting_structure": "a calculated one from the Alexandria database"}, "ground_state": {"method": "r²SCAN", "program": "our DFT code", "energy_above_hull_meV_per_atom": 15, "magnetic_order": "antiferromagnetic"}, "notes_on_the_results": {"notes": ["Within 1.5 eV of the Fermi level the density of states, per eV and atom and averaged over about 0.1 eV, is highest (1.04) at +0.80 eV. Within 1.5 eV of the Fermi level it is lowest (0.54) at −0.95 eV."]}, "run_times": {"this_property": ["Our DFT code, r²SCAN single point with density of states (12 atoms, 320 k-points, 1,800-point k-mesh for the density of states, spin-polarised): 3.8 min on 16 vCPUs (AMD EPYC)."]}}